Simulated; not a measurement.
{"film": "amorphous In–Ga–Zn oxide (In:Ga:Zn = 1:4:1)", "defect": "one H in an oxygen vacancy", "method": "Plane-wave PAW DFT in VASP 6.6.1, with the potentials In_d, Ga_d_GW, Zn, O and H, at 450 eV, in a periodic amorphous cell of about 72 metal atoms, made self-consistent at the one k-point (¼, ¼, ¼). Each run begins with a rough one in PBEsol, which in a charged cell gives a BRMIX warning, as it starts from neutral atoms. Every run is a single point at a structure that r²SCAN relaxed in our DFT code, in a cell that a learned potential had quenched. A defect's structure is a minimum from a search about one site. It needn't be the lowest there, nor its charge the stable one. The cell has one defect for about 100 O, and a uniform background cancels any charge. Its O are matched to the perfect film's by the least movement, which also names any vacant site, and a distance from the defect is from the nearest of that site and its H. r²SCAN and LAK are meta-GGAs, and HSE06 is a screened hybrid. A shift is a core electron's binding energy, as XPS sees it, less its element's mean in the perfect cell. An initial-state shift has no hole, and is that of the depth of r²SCAN's 1s level, for the metals too. A shift with the hole comes from the cost in total energy of taking an electron from one atom's O 1s, In 3d, Ga 2p or Zn 2p shell and out of the cell, while the valence electrons relax, without spin, and the atoms and the other core electrons are held. That cost less the 1s level's depth is set against its mean over eight O, or two atoms of that metal, drawn at random from the perfect cell, and the difference is added to the initial-state shift. A defect's cell is aligned with the perfect one on the levels of the half of the atoms that lie furthest from the defect. The atoms described are any hydroxyl's O, the nearest metal to any H on metal and, where electrons are trapped, the nearby metal or pair of metals whose spheres gain most s electrons in r²SCAN. Beside an H, those must also match the metals that hold the electrons in our DFT code. If that leaves no O or no metal, the most changed one is added, which is that within 4 Å whose 1s level the defect moves most, up or down. In, Ga and Zn count as bonded to O within 2.65, 2.35 and 2.5 Å, and to H within 2.45, 2.2 and 2.25, and H to O within 1.3.", "film's_making": "The film is modelled by 8 cubic, periodic and stoichiometric cells of 174 atoms, with no surface and no hydrogen of their own. A learned potential cooled each from a melt, at 10 K/ps from 1,900 to 700 K, at no pressure. r²SCAN relaxed the cells to zero pressure, though a cube keeps a shear stress of about 1 GPa, and aged them: it put a vacancy (neutral, and +2) or a proton at each O, or a hydride beside each metal atom, relaxed, undid that and relaxed again, and kept any form that was over 0.04 eV lower with no O–O or metal–metal bond. A wider search can still find lower ones. A sputtered or ALD film isn't made so, and its structure may differ.", "known_errors": "An initial-state shift can have the wrong sign beside a defect: in our first 450 or so defects, r²SCAN's hole added 0.4 to 1.0 eV at a hydroxyl, and took 0.3 to 1.0 eV from a metal with trapped electrons, 0.2 ± 0.1 from a hydride's metal and 0.1 ± 0.2 from an O beside a vacancy. Beside a charged defect that was alone, with no free carriers, the shifts would be roughly 0.2 eV higher for each positive charge and lower for each negative one, which can be 100% of them, and that isn't added. The few drawn atoms leave the zero of the shifts with a hole unsure by about 0.04 eV, or 8% of a shift of 0.5 eV. In five defects' cells, a cutoff of 600 eV or four k-points moved r²SCAN's shifts by at most 0.01 eV, or 2% of their mean size. Between gases, such shifts were within about 5% of those of PySCF with all electrons, though each metal had only two or three gases. No larger cell was tried, and no second code has repeated a film.", "lab_check": "Against hydroxyls' measured O 1s shifts in eight crystalline hydroxides and oxyhydroxides, r²SCAN's were 14% (0.16 eV) off on average, mostly too small, which passes our bar of 25%. LAK's and HSE06's were 12% off. In amorphous InGaZnO₄, ZnGa₂O₄ and ZnAl₂O₄, seven separations of O 1s from a metal's line, less the same in that metal's own oxide, were 92% (0.23 eV) off in r²SCAN, which misses that bar, though the sources themselves scatter by 0.1 to 0.3 eV. The shifts of metal–metal bonds in GaSe and InSe had the right sign and were 33% too small, but are too few for a test. No shift at a vacancy or a hydride was checked.", "series": "XPS shifts: single H atoms in oxygen vacancies in amorphous In–Ga–Zn oxide (In:Ga:Zn = 1:4:1)", "cell": {"name": "cell 1, site 95", "atoms_with_no_defect": "In12 Ga48 Zn12 O102", "side_Å": 12.91, "film's_density_g/cm³": 5.53}, "charge": "+1", "hydrogen_is": "H on metal", "metals_about_the_vacant_site_in_the_perfect_film": "Ga3", "atoms_within_4_Å_of_the_defect_or_described_below,_by_their_numbers_in_this_cell,_xyz_in_Å": "the vacant site: 0.10 -0.27 0.21; H 173: 0.00 0.00 0.00; Ga 44: -1.12 1.01 0.50; Ga 50: 1.11 -0.66 -1.51; Ga 18: 1.59 -0.47 1.70; O 152: 2.19 -1.11 0.12; O 167: 0.07 -2.21 -1.40; O 149: 1.72 1.44 1.37; O 89: -2.74 0.29 0.18; O 150: 2.04 1.14 -1.61; Ga 37: -0.47 -3.05 0.14; O 166: -0.87 1.32 2.36; O 136: -0.01 0.14 -2.90; O 111: -1.00 2.75 0.03; O 122: 0.40 -1.18 2.98; O 154: -1.79 -2.46 1.25; Ga 29: 2.28 2.32 -0.23; O 102: 1.01 -3.58 1.17; Ga 27: 0.73 2.20 2.75; Ga 15: -1.74 -0.46 -3.21; O 79: 2.70 -1.18 -2.47; O 93: -2.55 -1.89 -2.40; O 88: 2.93 -0.77 2.98; In 9: -1.59 -2.13 3.32", "atoms": [{"line": "O 1s of atom 152", "is": "the most changed O within 4 Å", "neighbours_(and_how_many_O_each_metal_has)": "Ga at 1.81 Å (4 O), Ga at 1.84 Å (4 O), Ga at 2.01 Å (5 O)", "from_the_defect_Å": 2.26, "in_the_perfect_film": "Ga at 1.79 Å (4 O), Ga at 1.84 Å (5 O), Ga at 2.08 Å (6 O)", "moved_from_there_Å": 0.31, "initial-state_shift_in_r²SCAN_eV": 0.43, "of_which_the_change_from_the_perfect_film_eV": 0.85, "shift_with_the_hole_eV": {"r²SCAN": 0.54, "LAK": 0.52, "HSE06": 0.54}}, {"line": "Ga 2p of atom 44", "is": "the nearest metal to an H on metal", "neighbours": "O at 1.81, 1.81 and 1.90 Å; H at 1.59 Å; nearest metal Zn at 3.11 Å", "from_the_defect_Å": 1.59, "in_the_perfect_film": "O at 1.80, 1.81, 1.85 and 1.90 Å; nearest metal Zn at 3.09 Å", "moved_from_there_Å": 0.11, "initial-state_shift_in_r²SCAN_eV": -0.13, "of_which_the_change_from_the_perfect_film_eV": 0.15, "shift_with_the_hole_eV": {"r²SCAN": -0.32, "LAK": -0.34, "HSE06": -0.34}}], "other_atoms_within_4_Å": {"columns": "the atom (and its neighbours), its distance from the defect in Å, its initial-state shift in r²SCAN, and the change in that from the perfect film, in eV", "rows": ["Ga 50 (5 O and 1 H, was 6 O) 1.99 0.17 0.51", "Ga 18 (4 O, was 5 O) 2.12 0.66 0.55", "O 167 (Ga2Zn) 2.52 -0.37 0.29", "O 149 (Ga3) 2.63 0.83 0.33", "O 89 (InGaZn) 2.76 -0.51 -0.05", "O 150 (Ga3) 2.83 0.31 0.09", "Ga 37 (4 O) 2.84 -0.19 0.16", "O 166 (Ga3) 2.84 0.20 -0.03", "O 136 (Ga3) 2.90 0.27 0.22", "O 111 (InGaZn, was InGaZn2) 2.93 -0.68 -0.53", "O 122 (InGa2) 2.94 0.11 0.19", "O 154 (InGaZn) 3.07 -0.01 0.20", "Ga 29 (4 O) 3.26 0.12 -0.26", "O 102 (Ga3) 3.56 0.56 0.36", "Ga 27 (4 O) 3.60 0.56 0.05", "Ga 15 (4 O) 3.68 0.04 0.03", "O 79 (InGa2) 3.84 0.17 0.33", "O 93 (Ga2Zn) 3.98 -0.04 -0.01", "O 88 (InGa3) 3.99 0.33 0.22", "In 9 (5 O) 4.00 0.39 0.10"]}, "initial-state_shifts_in_r²SCAN_of_the_cell's_101_O": {"mean_change_from_the_perfect_film_of_the_14_within_4_Å_eV": 0.18, "greatest_eV": {"here": 1.35, "at_the_same_sites_in_the_perfect_film": 1.32}, "number_over_+0.8_eV": {"here": 3, "at_the_same_sites_in_the_perfect_film": 2}}, "rough_addition_to_the_shifts_beside_the_defect_if_it_were_alone,_with_no_background_or_free_carriers,_as_a_point_charge_in_the_film's_calculated_static_permittivity_eV": 0.22, "mean_seconds_for_one_hole_on_16_vCPUs,_with_the_last_two_starting_from_r²SCAN's_orbitals": {"the start in PBEsol": 268, "r²SCAN": 462, "LAK": 446, "HSE06": 3157}, "run_times": ["r²SCAN ground state, with core levels and field gradients, in VASP, 2 runs (174 atoms): 453 to 764 s each on 16 vCPUs (AMD EPYC).", "single points with a core hole in r²SCAN, then LAK, then HSE06, in VASP, 2 runs (174 atoms): 3,291 to 5,379 s each on 16 vCPUs (Intel Xeon).", "LAK ground state, with core levels and field gradients, in VASP (174 atoms): 779 s on 16 vCPUs (Intel Xeon).", "HSE06 ground state, with core levels and field gradients, in VASP (174 atoms): 2,486 s on 16 vCPUs (AMD EPYC)."]}